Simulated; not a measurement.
{"formula": "MnCo2NiGa4", "space_group": "R-3m", "property": "Bader charges", "method": {"name": "r²SCAN, with Bader's analysis of the density", "program": "our DFT code", "known_error": "In our tests on over 100 crystals, our DFT code's and VASP's mean charges of an element differed by 0.01 e in the median, and by about 0.3 e at most, in perchlorates, where our DFT code's match a calculation with all the electrons."}, "notes": ["Sites are numbered by element in the order of the structure's list, and are given only where an element's atoms differ by 0.05 e or more.", "A Bader charge is not an oxidation state: in a salt it's usually smaller, and in an alloy it also counts how the atoms share the space.", "Our own script averages the atoms' charges, and gives any maximum of the density on a bond between two like atoms of a non-metal or metalloid to those atoms.", "Electrons between the atoms, as in an electride, count as an atom's unless the density has a maximum there.", "The remaining notes are on the crystal's structure and ground state.", "r²SCAN puts the magnetic metals Cr, Fe and Co too low in energy beside many of their compounds, so one that has been made can seem unstable, most of all where that element is among its competing phases.", "A non-collinear magnetic order, of which none was calculated, may be lower.", "r²SCAN can give a metal moments that are too large, or that the real one lacks, and can choose the wrong order."], "values": {"mean_charges_e": {"Mn": 0.4, "Co": -0.35, "Ni": -0.36, "Ga": 0.17}, "charges_of_unlike_sites_e": {"Ga1": 0.24, "Ga2": 0.09}, "mean_basin_volumes_Å3": {"Mn": 11.5, "Co": 12.6, "Ni": 12.2, "Ga": 12.6}}, "structure": {"cell": {"a": 4.11, "c": 20.354}, "sites": [["Mn", "3a", 0, 0, 0], ["Co", "6c", 0, 0, 0.2516], ["Ni", "3b", 0, 0, 0.5], ["Ga", "6c", 0, 0, 0.1282], ["Ga", "6c", 0, 0, 0.3792]], "relaxed_in": "r²SCAN", "starting_structure": "a calculated one from the Alexandria database"}, "ground_state": {"method": "r²SCAN", "program": "our DFT code", "energy_above_hull_meV_per_atom": 102, "magnetic_order": "ferromagnetic"}, "run_times": {"this_property": ["Our DFT code, r²SCAN single point with Bader charges (8 atoms, 864 k-points, spin-polarised): 2.8 min on 4 vCPUs (Intel Xeon)."]}}